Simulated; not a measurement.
{"formula": "CaAl2As2", "space_group": "R-3m", "property": "dielectric response", "method": {"name": "r²SCAN perturbation theory, at 0 K", "program": "dft", "known_error": "In our tests against measurements, in r²SCAN, electronic permittivities of main-group and closed-shell compounds were typically 4% too high (65 crystals), and static ones under 20 were 4% off (85, mostly measured at room temperature)."}, "notes": ["In our tests on crystals that have gaps under 1.5 eV and no Pb or Bi, the electronic permittivity was up to 40% off.", "The indices and the reflectance, at normal incidence, hold well below the gap and above the vibrations, and the polarisability is by Clausius and Mossotti's relation. A single permittivity is a mean over directions, and the single index and the reflectance follow from the mean electronic permittivity. The principal indices are listed lowest first, and the birefringence is their spread.", "Tensors have x along a and y in the plane of a and b, and a Born tensor is that of the atom at its site's listed position, with a row for each direction of the field.", "The listed frequencies are harmonic, at Γ and transverse, with each degenerate set given once. Stability away from Γ wasn't calculated."], "caution": "Some of these results are doubtful; see the notes after them.", "values": {"static_permittivity": 14.6, "electronic_permittivity": 9.74, "ionic_permittivity": 4.89, "refractive_index": 3.12, "principal_refractive_indices": [3.096, 3.096, 3.168], "birefringence": 0.072, "reflectance_below_the_gap": 0.265, "electronic_polarisability_Å3_per_formula_unit": 20.7, "static_permittivity_tensor": [[14.2, 0, 0], [0, 14.2, 0], [0, 0, 15.5]], "electronic_permittivity_tensor": [[9.58, 0, 0], [0, 9.58, 0], [0, 0, 10.0]], "born_charges_e": [{"site": "Ca", "mean": 2.5, "tensor": [[2.13, 0, 0], [0, 2.13, 0], [0, 0, 3.22]]}, {"site": "Al", "mean": 1.72, "tensor": [[2.02, 0, 0], [0, 2.02, 0], [0, 0, 1.11]]}, {"site": "As", "mean": -2.97, "tensor": [[-3.09, 0, 0], [0, -3.09, 0], [0, 0, -2.72]]}], "infrared_active_frequencies_cm-1": [154, 203, 284, 285], "permittivity_that_each_adds": [1.05, 1.76, 0.06, 2.02], "other_optical_frequencies_cm-1": [93, 152, 284, 430], "highest_polar_longitudinal_frequency_cm-1": 329}, "structure": {"cell": {"a": 3.976, "c": 25.49}, "sites": [["Ca", "3a", 0, 0, 0], ["Al", "6c", 0, 0, 0.4497], ["As", "6c", 0, 0, 0.2577]], "relaxed_in": "r²SCAN", "starting_structure": "a calculated one, made by putting other elements into a structure from the Materials Project or the Crystallography Open Database and relaxing it with the learned potential PET-OMat"}, "ground_state": {"method": "r²SCAN", "program": "dft", "energy_above_hull_meV_per_atom": 34, "magnetic_order": "none"}, "notes_on_the_results": {"notes": ["The k-mesh may be coarse for the vibrations. It wasn't refined further, since a small error in their forces would change the static permittivity by under 4%.", "The least direct gap is only 1.45 eV in r²SCAN, whose gaps are usually too narrow, so the electronic permittivity and the figures that grow with it may be too large. In our tests r²SCAN's ε∞ was 7% above measurement in GaAs, but 29% in Cu₂O, whose band edge has d states.", "Of the 4.89 that the ions add to the mean permittivity, 2.02 comes from the vibration at 285 cm⁻¹ (kinetic energy 70% Al and 30% As), 1.76 from that at 203 cm⁻¹ (66% Ca and 29% As) and 1.05 from that at 154 cm⁻¹ (83% Ca). The polar vibrations' mean frequency, weighted by what each adds and taken over inverse squares, is 208 cm⁻¹.", "The lowest optical vibration's kinetic energy is 73% As and 27% Al, and the highest one's 97% Al.", "The structure's symmetry forbids piezoelectricity.", "The remaining notes are on the crystal's structure and ground state.", "In r²SCAN, a gap as narrow as this crystal's is often half the real one, or less."]}, "run_times": {"this_property": ["r²SCAN DFPT Γ-point phonons, permittivity and Born charges with their ground state (5 atoms, 242 k-points, 675-point k-mesh for the density and further k-points of its own for the field's response): 59 s on 16 vCPUs (Intel Xeon)."]}}